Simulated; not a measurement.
{"fragment": "CHOH", "formula": "CH2O", "face": "Pt(111)", "about": "Part of a network of reactions for the thermal atomic layer deposition of Pt on itself. The slab was cut from the crystal at rev-vdW-DF2's lattice (a = 3.954 Å), and is 6.8 Å thick, with its lowest 50% of atoms held. In rev-vdW-DF2's tests of this slab with Cl, CO and an adatom, a finer k-mesh than the energies' moved an energy of adsorption by up to 0.02 eV (1.5%), a wider cell (where the site was the same) by 0.03 eV (1.7%), and more held layers by 0.04 eV (2.7%), where the percentages are of those energies' mean size.", "method": "Plane-wave PAW DFT. rev-vdW-DF2 made the structures and vibrations, from starts that learned potentials proposed, and r²SCAN+rVV10, optB88-vdW and RPBE are single points on those structures. optB88-vdW is close kin to rev-vdW-DF2, so their agreement shows little, and RPBE has no dispersion, so it binds large fragments too weakly. A star marks what is adsorbed. Each fragment is alone in its cell on a clean face, where a film that grows is crowded and rough. Energies are electronic, with no zero-point energy unless they say so. The slab is Pt76, with its lowest 38 atoms held, in a cell of 1.29 nm² by 22.5 Å, with a dipole correction. Its k-mesh is 2×2 shifted for structures and 3×3 shifted for energies, which are extrapolated from a Gaussian smearing of 0.2 eV. Each energy had a search for lower electronic states. rev-vdW-DF2's also tested for a magnet, and the other methods have spin only where it found one. Free molecules and solids were relaxed in rev-vdW-DF2 too, in cells and meshes of their own, and each method has one cutoff for them and the slab. Atoms count as bonded within 1.22 times the sum of their covalent radii plus 0.1 Å, and hollows of different stacking aren't told apart. Wavenumbers are with the slab held still, so by the reduced mass the stretch of a bond to one of its atoms is too low, by up to about half where that atom is much the lighter.", "search": "The learned potential PET-MAD relaxed 40 starts, which were made by docking it at random sites. It then tried 16 changes to the lowest. Another learned potential relaxed 96 more starts. DFT relaxed 5 of the proposed structures.", "known_errors": ["Against 9 binding energies of H, O and small molecules on Ru, Rh and Ir, derived from measurements, the mean absolute error was 0.33 eV (29% of the mean size) in rev-vdW-DF2, 0.49 (43%) in r²SCAN+rVV10, 0.33 (29%) in optB88-vdW and 0.29 (25%) in RPBE. In rev-vdW-DF2, all of them were too strong. RPBE's error is mostly that of NH₃ and two alkanes, which it binds too weakly or not at all. In rev-vdW-DF2, 7 differences between them of over 0.2 eV (0.61 on average) were 25% off, and 100% had the right sign. So rev-vdW-DF2 missed our pass mark (0.2 eV and 25%, with differences under 50% off and 85% right in sign). Trends between faces are barely tested. No measured case had a halogen, a precursor or a large ligand, or was on Mo or a compound.", "A random 75 early fragments were searched again, about three times as hard and from another seed. In rev-vdW-DF2 that found a state over 0.1 eV lower (3% of a mean formation energy) in 6 of them, by at most 0.8 eV. The larger ones among them had had about 50 to 65 starts on PET-MAD, where later ones have 112."], "formation_energy_eV": {"reaction": "CH4(g) + H2O(g) → CHOH* + 2 H2(g)", "rev-vdW-DF2": 0.99, "r²SCAN+rVV10": 1.0, "optB88-vdW": 1.0, "RPBE": 1.7, "range": "0.71 eV, 61% of their mean size (0.01 eV without RPBE)", "signs": "agree"}, "in_rev-vdW-DF2": {"bonded": "C to 2 Pt", "bonds_to_the_slab_Å": {"C1–Pt(s)": [2.07, 2.08]}, "own_bonds_Å": {"C1–H2": 1.1, "C1–O3": 1.34, "O3–H4": 0.99}, "bader_charge_e": 0.1, "bader_charges_e": {"C1": 0.5, "H2": 0.09, "O3": -1.03, "H4": 0.55}, "work_function_eV": {"clean": 5.95, "with_it": 5.79}, "d_band_centre_of_the_bonded_atoms_when_clean_eV": -2.18, "largest_move_of_a_slab_atom_Å": 0.2, "wavenumbers_cm-1": "124 152 302 349 495 521 882 1148 1157 1346 2962 3227", "poses_and_their_eV_above_it_on_the_structures_mesh": [["C to 2 Pt", 0.0], ["C to 1 Pt", 0.09], ["C to 2 Pt", 0.22], ["C to 2 Pt", 0.23]], "structure_Å": "C1 0.00 0.00 1.76; H2 -0.38 -0.88 2.29; O3 0.39 0.90 2.67; H4 0.74 1.71 2.21; Pt(s) -1.23 0.61 0.20; Pt(s) 1.28 -0.47 0.20"}, "run_times": ["a search for a fragment's poses with the learned potential PET-MAD (80 atoms): 166 s on 16 vCPUs (AMD EPYC).", "relaxations with a learned potential, and not DFT (80 atoms): 9 s on one shared H100.", "rev-vdW-DF2 relaxation of a slab, 6 runs (76 to 80 atoms): 62 to 280 s each on 16 vCPUs (AMD EPYC, Intel Xeon).", "rev-vdW-DF2 single point on a slab, with a search for lower electronic states, 4 runs (76 to 80 atoms): 46 to 737 s each on 16 vCPUs (AMD EPYC, Intel Xeon).", "r²SCAN+rVV10 single point on a slab, with a search for lower electronic states, 2 runs (76 to 80 atoms): 208 to 273 s each on 16 vCPUs (AMD EPYC).", "optB88-vdW single point on a slab, with a search for lower electronic states, 2 runs (76 to 80 atoms): 71 to 153 s each on 16 vCPUs (AMD EPYC, Intel Xeon).", "RPBE single point on a slab, with a search for lower electronic states, 2 runs (76 to 80 atoms): 63 to 78 s each on 16 vCPUs (AMD EPYC).", "rev-vdW-DF2 force constants of an adsorbate by finite differences in the DFT code (80 atoms): 644 s on 16 vCPUs (AMD EPYC)."]}